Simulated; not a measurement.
{"formula": "CmSI", "space_group": "R-3m", "property": "relaxed structure and formation energy", "method": {"name": "r²SCAN+rVV10", "program": "dft", "known_error": "On compounds of Pa to Cm in our tests, with or without rVV10, it missed over 50 measured formation enthalpies by 0.07 to 0.08 eV per atom and 147 volumes by 2.2% on average."}, "notes": ["DFT took every step of the relaxation. No distortion of lower symmetry was looked for, except any that an order of spins or orbitals brings, so the crystal may be unstable against one.", "The values with spin–orbit coupling rest on a further run, with no atom moved and the spins started along c. All the others leave it out. With Pa to Cm we haven't tested the coupling's effect on the formation energy against measurement, and it can differ much between functionals and between programs.", "The hull is built from a list of measured and predicted phases of these elements, in the same method. Most of those were relaxed by a learned potential and then loosely by DFT, which in a few left the potential's cell as it was.", "In our tests the cohesive energies of Th to Cm missed by up to 1 eV per atom.", "The density takes Cm's mass number as 247.", "Nearly all the compounds of Cm from which the hull is built are copies of like elements' compounds, so a missing competing phase is likelier than usual.", "Curium has no stable isotope, so this crystal is radioactive.", "Its gap is called direct or indirect in the zone of the magnetic cell, which is twice as large as the crystal's primitive cell and folds its bands.", "The gap in r²SCAN+rVV10 is typically 20 to 30% too narrow, by our tests.", "With spin–orbit coupling a gap in r²SCAN+rVV10 is usually too narrow, so it needn't be nearer the real one than the gap without.", "r²SCAN+rVV10 can choose the wrong magnetic order, or give one to a crystal that really has none."], "structure": {"cell": {"a": 4.546, "c": 32.693}, "sites": [["Cm", "6c", 0, 0, 0.1118], ["S", "6c", 0, 0, 0.1981], ["I", "6c", 0, 0, 0.3841]], "relaxed_in": "r²SCAN+rVV10", "before_relaxation": {"source": "a guess, made by putting other elements into another crystal's structure, with its cell estimated from like compounds, by learned potentials and a fit to DFT's volumes", "space_group": "R-3m", "cell": {"a": 4.567, "c": 33.655}, "sites": [["Cm", "6c", 0, 0, 0.1144], ["S", "6c", 0, 0, 0.1978], ["I", "6c", 0, 0, 0.3876]]}}, "values": {"formation_energy_eV_per_atom": -1.964, "energy_above_hull_meV_per_atom": 0, "cohesive_energy_eV_per_atom": 4.85, "band_gap_eV": 2.54, "gap_is_direct": false, "least_direct_gap_eV": 2.66, "density_g_per_cm3": 6.91, "volume_Å3_per_atom": 32.51, "magnetic_order": "antiferromagnetic", "kind_of_order_is_decided_in_this_method": true, "net_moment_μB_per_formula_unit": 0.0, "formation_energy_with_spin_orbit_eV_per_atom": -1.93, "band_gap_with_spin_orbit_eV": 2.29, "dimensions_of_bonding": 2, "is_polar": false, "nearest_neighbours_Å": {"Cm–S": 2.73, "Cm–I": 3.3}, "neighbours": {"Cm": "4 S (3 at 2.73 and 1 at 2.82 Å) and 3 I at 3.30 Å", "S": "4 Cm (3 at 2.73 and 1 at 2.82 Å)", "I": "3 Cm at 3.30 Å"}, "lowest_mixture_of_other_formulas": [{"formula": "Cm2S3", "space_group": "Pnma", "share_of_atoms": 0.556, "formation_energy_eV_per_atom": -2.291, "structure_is_by_analogy": true}, {"formula": "CmI3", "space_group": "Cmcm", "share_of_atoms": 0.444, "formation_energy_eV_per_atom": -1.534, "structure_is_by_analogy": true}], "energy_above_that_mixture_meV_per_atom": -9}, "notes_on_the_results": {"notes": ["Through its 4 S and 3 I, Cm shares edges with 9 Cm.", "The strongest bonds, judged by their lengths, form layers, and the shortest contact between those is I–I at 4.23 Å.", "The formation energy is relative to antiferromagnetic distorted double hcp Cm, orthorhombic S₈ and solid I₂.", "Another structure of this formula, one built by analogy with a form of NdSI, in space group Pbca, lies 11 meV per atom above the crystal.", "The relaxed crystal is itself among the listed phases, one built by analogy with a form of SmSI."]}, "run_times": {"relaxation_and_ground_state": ["r²SCAN+rVV10 single point, 10 runs (spin-polarised): from 16 s (6 atoms, 49 k-points, light settings) to 67 s (12 atoms, 32 k-points, light settings) on 4 vCPUs, summing to 5.5 min.", "r²SCAN+rVV10 single point, 2 runs (12 atoms, 64 k-points, spin-polarised, light settings): 15 to 16 s each on 16 vCPUs (AMD EPYC).", "r²SCAN+rVV10 relaxation (6 atoms, 50 k-points, spin-polarised, 9 steps): 3.1 min on 4 vCPUs (Intel Xeon).", "r²SCAN+rVV10 relaxation, 3 runs (spin-polarised): from 30 s (6 atoms, 242 k-points, 2 steps) to 79 s (12 atoms, 128 k-points, 6 steps) on 16 vCPUs, summing to 2.9 min.", "r²SCAN+rVV10 single point with band energies, 4 runs (12 atoms, spin-polarised): from 27 s (25 k-points, bands at 13 k-points) to 56 s (128 k-points, bands at 63 k-points) on 16 vCPUs (AMD EPYC), summing to 2.6 min.", "r²SCAN+rVV10+SOC single point with band energies, 2 runs (12 atoms, 25 k-points): 2.1 min (bands at 13 k-points) and 12 min (with a search for the band edges over many further k-points) on 16 vCPUs (AMD EPYC).", "Together these used 6.0 vCPU-hours."]}}